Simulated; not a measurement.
{"formula": "Mg2ZnSe2S", "space_group": "Cmc2_1", "property": "point defect", "of": {"defect": "interstitial H"}, "method": {"name": "r²SCAN supercell at one k-point, searched from several starting structures in PBEsol, corrected for its size, and set against HSE06's band edges", "program": "VASP 6.6.1, with our DFT code for the band edges and the permittivity, and pydefect 0.10.1 for the correction", "known_error": "Hydrogen's levels were 0.07 eV from measured ones on average in eight semiconductors, though in wide gaps it came out deep where a shallow state is also seen; formation energies were 0.5 eV off for Schottky and Frenkel pairs, nearly all in halides, and a like calculation of neutral oxygen vacancies was 0.8 eV off."}, "notes": ["Charges from +1 to −1 were calculated, in a supercell of 48 atoms whose images lie 9.6 Å apart. There, at one mean-value k-point, away from Γ, VASP relaxed eleven defect structures with PBEsol, and then, with r²SCAN, the best at each charge that the defect held. A relaxation stops, often at its first step in the second functional, once it is predicted to gain under 4 meV more in the first or 8 meV in the second, and that gain is counted. One that runs out of steps may have up to 50 meV left. The size correction (after Kumagai and Oba) uses a static permittivity of 7.2 to 7.8 by axis.", "H₂ is taken as no richer than at 1000 K and 1 bar, and all else is at 0 K. Steam and hydrogen's other gaseous compounds are counted only as solids at 0 K, so in a crystal that hydrogen reduces easily the true formation energy is higher.", "Only its likeliest places were calculated, so a lower one may have been missed. Only the nearest neighbours are listed, so longer bonds may be left out. HSE06 often makes so wide a gap too narrow, by a few tenths of an eV or, in the widest, by over 2 eV, so levels may lie further from one edge or both than is given, and one just inside the true gap may be missed. The edges' error also passes into the formation energies of charged states, and of those with a shallow or localised carrier.", "The remaining notes are on the crystal's structure and ground state.", "The gap in r²SCAN is typically 20 to 30% too narrow, by our tests."], "values": {"host_band_gap_eV": 3.53, "stable_charges": [1, -1], "transition_levels": [{"charges": "+1/-1", "above_valence_band_eV": 2.07, "below_conduction_band_eV": 1.47}], "formation_energy_with_fermi_level_at_valence_band_top_eV": {"+1": 0.18, "0": 2.88, "-1": 4.31}, "formation_energy_with_fermi_level_in_mid_gap_eV": 1.95, "growth_for_these_energies": {"favours_the_defect": "most", "chemical_potentials_from_elements_at_0_K_eV": {"H": -0.71}, "in_equilibrium_with": ["H₂ gas at 1000 K and 1 bar"]}}, "structure": {"cell": {"a": 12.335, "b": 7.063, "c": 6.575}, "sites": [["Mg", "8b", 0.1598, 0.1744, 0], ["Zn", "4a", 0, 0.3483, 0.4813], ["Se", "8b", 0.1596, 0.1752, 0.6086], ["S", "4a", 0, 0.3472, 0.1233]], "relaxed_in": "r²SCAN", "starting_structure": "a calculated one from the Alexandria database"}, "ground_state": {"method": "r²SCAN", "program": "our DFT code", "energy_above_hull_meV_per_atom": 30, "magnetic_order": "none"}, "notes_on_the_results": {"notes": ["Aligned by the mean electrostatic potential, HSE06's valence-band top lies 0.38 eV below r²SCAN's, and its conduction-band bottom 0.04 eV above r²SCAN's, whose gap is 3.12 eV with the supercell's settings. Unless it is said below, a deep level stays put while those edges move, so its depth changes by that edge's shift.", "The level (+1/−1) takes more than one electron at once (negative U), and there the charge 0 lies 0.63 eV higher.", "At a charge of +1, it has 1 S at 1.35 Å, and one Zn atom has moved 0.8 Å away from it. At a charge of −1, it has 1 Zn at 1.65 Å and 2 Mg at 2.06 to 2.16 Å, and one Zn atom has moved 0.9 Å towards it."]}, "run_times": {"this_property": ["Our DFT code, r²SCAN single point (12 atoms, 36 k-points): 10 s on 4 vCPUs (AMD EPYC).", "Our DFT code, HSE06 single point (12 atoms, 3×3×3 k-mesh): 38 s on 16 vCPUs (AMD EPYC).", "Our DFT code, r²SCAN single point with band energies (12 atoms, 64 k-points, bands at 4 k-points): 14 s on 4 vCPUs (AMD EPYC).", "Our DFT code, r²SCAN DFPT Γ-point phonons, permittivity and Born charges with their ground state (12 atoms, 36 k-points, further k-points of its own for the field's response): 40 s on 16 vCPUs (AMD EPYC).", "pydefect, finite-size charge corrections, 11 runs: 2 to 4 s each on 4 vCPUs (AMD EPYC), summing to 29 s.", "Its runs, timed or not, include those on the perfect crystal, and any on an element, but not those behind its hull of competing phases."]}}